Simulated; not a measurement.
{"formula": "Cu2GeTe4", "space_group": "I-42m", "property": "Bader charges", "method": {"name": "r²SCAN+rVV10, with Bader's analysis of the density", "program": "our DFT code", "known_error": "In our tests on over 100 crystals, our DFT code's and VASP's mean charges of an element differed by 0.01 e in the median, and by about 0.3 e at most, in perchlorates, where our DFT code's match a calculation with all the electrons."}, "notes": ["A Bader charge is not an oxidation state: in a salt it's usually smaller, and in an alloy it also counts how the atoms share the space.", "Our own script averages the atoms' charges, and gives any maximum of the density on a bond between two like atoms of a non-metal or metalloid to those atoms.", "Electrons between the atoms, as in an electride, count as an atom's unless the density has a maximum there.", "The values leave out spin–orbit coupling."], "structure": {"cell": {"a": 5.877, "c": 11.064}, "sites": [["Cu", "4d", 0, 0.5, 0.25], ["Ge", "2a", 0, 0, 0], ["Te", "8i", 0.2304, 0.2304, 0.3774]], "relaxed_in": "r²SCAN+rVV10", "starting_structure": "a calculated one from the Alexandria database"}, "values": {"mean_charges_e": {"Cu": 0.18, "Ge": 0.38, "Te": -0.18}, "mean_basin_volumes_Å3": {"Cu": 16.1, "Ge": 20.6, "Te": 34.6}}, "ground_state": {"method": "r²SCAN+rVV10", "program": "our DFT code", "energy_above_hull_meV_per_atom": 51, "magnetic_order": "none"}, "run_times": {"this_property": ["Our DFT code, r²SCAN+rVV10 single point with Bader charges (7 atoms, 432 k-points): 39 s on 4 vCPUs (Intel Xeon)."]}}